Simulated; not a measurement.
{"material": "amorphous SiO₂/largely crystalline HfO₂ with an oxide layer of 75% Ga and 25% Be", "family": "dipole layers between amorphous silica and largely crystalline hafnia", "design": {"dopant": "Be", "codopant": "Ga", "share": 75}, "added_cations_1e14_per_cm2": {"Be": 1.81, "Ga": 5.44}, "method": "Learned potentials made this structure. NEP89 quenched the two films, and PET-MAD relaxed them, and then, with every mass set to 25 u, melted the middle of the stack at 5000 K, held it at 3200 K for 4.5 ps, cooled it to 1400 K in 9 ps and then to 100 K, and relaxed it. r²SCAN at 500 eV (PAW, Γ point, dipole correction) then relaxed it for up to 12 steps, towards 0.12 eV/Å. Atoms tagged 0 stayed where the potentials put them, and those tagged 2 moved as one body. The undoped stacks' and crystalline oxides' values were calculated beforehand in the DFT code, with the same PAW files. A threshold shift is the vacuum step of a blank, which is the same stack with a layer of HfO₂, less this stack's.", "check_against_measurements": "This method missed its check: for six elements, differences between mean shifts were 0.32 V off, where 0.25 was allowed and predicting no change gives 0.44. That supports a large change's direction, and not its size. The other quantities are unchecked. No measured shift was compared for Be. No measured shift was compared for Ga.", "limits": "There is no silicon channel, gate metal or fixed charge, and the layer was put at the interface by hand. The potentials have no explicit long-range electrostatics. PET-MAD's energies favour large dipoles more than r²SCAN's do, so it probably exaggerates differences between layers. The slab's free faces can set its gap. The melt's height is fixed by an assumed volume for each oxide, which the added thickness mostly repeats.", "note": "This is one small glass. Its step scatters from glass to glass by 0.6 to 1.2 V, depending on the layer, so only the mean of many is a prediction. A state's shares are as the DFT code divides it among the atoms, and another division would give other shares.", "zero_of_the_shifts": "The blank only adds HfO₂ to HfO₂, which should shift nothing, yet its vacuum step lies 0.26 ± 0.05 V from that of the stack with no layer, for an unknown cause. So the zero of these shifts is unsure by about that much, and those from the blank were mostly more negative than the measured ones.", "threshold_shift_of_all_cells_V": {"mean": 0.163, "standard_error": 0.08, "cells": 128, "mean_from_the_stack_with_no_layer": 0.428}, "r2SCAN": {"vacuum_step_hafnia_less_silica_eV": -1.909, "slab_gap_eV": 4.001, "highest_filled_state_shares": {"O": 0.94, "Si": 0.01, "Hf": 0.04, "Ga": 0.0, "Be": 0.01}, "lowest_empty_state_shares": {"O": 0.43, "Si": 0.01, "Hf": 0.53, "Ga": 0.04, "Be": 0.0}, "threshold_shift_V": -0.095, "largest_force_left_eV_per_angstrom": 0.119, "dopants": {"Be": {"effective_coordination_number": 2.93, "oxygen_bond_angstrom": 1.561, "share_of_its_oxygens_on_Si": 0.0, "share_of_its_oxygens_on_Hf": 1.0}, "Ga": {"effective_coordination_number": 4.04, "oxygen_bond_angstrom": 1.86, "share_of_its_oxygens_on_Si": 0.43, "share_of_its_oxygens_on_Hf": 0.76}}, "Si_O_Si_bridges": 41, "oxygens_on_one_Si": 15, "O_O_bonds": 0}, "structure_from_the_learned_potentials": {"cell_angstrom": [10.5, 10.5, 29.0], "elements": "O O Si O Si Si Si O O O O Si O O O O O O O Si O Si O Si O Si Si O O Si O Si O O O O O Si O O Si O Si Si O O Si O O O O Si Si O O O Si O Si O O O O O O O O Si O Si Si O Hf O O Hf O Hf O O Hf O Hf O O O O O Hf Hf O O Hf O O O O Hf O O Hf O O O O O O O Hf Hf O O O O Hf O Hf O Hf Hf O O Hf Hf Hf O O Hf O O Hf O Hf O O O O Hf O Hf O O O O Ga Ga O Ga O O O Ga O Ga O O O Ga O O O Be Be", "tags": "0111000110110110100101010110110110111100010001011111101100011000100111012211111112222121122112112121121111221221212222211222112122222111221121211111111111111111111", "positions_angstrom": [[1.367, 3.552, 9.299], [1.957, 3.411, 11.871], [6.89, 4.911, 9.889], [5.635, 1.721, 13.855], [2.68, 0.043, 7.504], [1.785, 3.06, 7.803], [7.221, 2.867, 6.188], [6.984, 8.694, 11.436], [8.859, 0.143, 10.866], [1.906, 1.447, 7.736], [6.136, 0.657, 11.417], [2.931, 7.136, 12.059], [5.672, 4.278, 8.891], [0.01, 2.05, 15.729], [3.503, 5.585, 12.214], [3.459, 10.0, 8.85], [3.489, 9.848, 15.336], [0.466, 3.497, 6.878], [2.461, 7.602, 8.83], [3.223, 0.538, 16.587], [6.526, 1.433, 5.787], [2.921, 9.797, 13.774], [8.234, 2.994, 7.54], [7.316, 10.146, 10.811], [9.153, 5.465, 6.81], [7.517, 7.193, 11.733], [4.969, 1.339, 12.378], [6.089, 9.77, 7.021], [8.404, 1.981, 12.658], [7.168, 8.474, 14.281], [8.081, 5.749, 9.129], [10.44, 10.272, 10.779], [3.539, 3.712, 14.083], [5.876, 3.805, 6.401], [3.783, 0.242, 12.739], [8.408, 4.497, 13.288], [6.546, 6.112, 10.994], [0.881, 2.892, 10.765], [10.291, 7.312, 8.123], [7.688, 7.738, 7.599], [4.943, 3.433, 7.712], [4.915, 0.976, 16.571], [8.811, 6.591, 7.931], [9.366, 3.856, 6.658], [3.839, 0.305, 6.356], [3.734, 8.041, 10.953], [5.399, 0.698, 6.753], [0.738, 1.225, 10.74], [9.98, 3.542, 11.236], [9.136, 7.124, 11.429], [1.342, 6.972, 11.731], [10.455, 7.661, 12.25], [8.554, 3.447, 12.035], [5.242, 8.067, 8.811], [7.457, 3.721, 10.831], [0.005, 6.082, 18.661], [3.756, 8.474, 9.382], [8.5, 3.417, 5.268], [6.584, 8.789, 8.188], [4.424, 2.788, 11.817], [10.278, 7.286, 13.825], [1.533, 9.385, 7.208], [3.312, 3.668, 7.501], [7.314, 9.8, 9.237], [5.648, 8.468, 14.738], [0.505, 9.265, 9.6], [5.182, 1.82, 7.943], [8.45, 9.099, 16.789], [7.792, 2.366, 15.46], [3.368, 3.92, 12.49], [1.046, 8.33, 8.387], [0.114, 9.269, 12.059], [8.543, 9.588, 22.197], [5.045, 0.523, 23.724], [5.784, 6.976, 17.074], [8.833, 1.731, 17.087], [1.433, 9.069, 19.741], [4.919, 5.455, 17.96], [8.155, 6.799, 19.658], [5.354, 6.882, 19.721], [0.047, 2.799, 19.599], [10.29, 5.456, 21.916], [1.538, 4.336, 22.201], [3.293, 0.2, 21.912], [3.291, 5.447, 21.906], [1.621, 10.389, 16.899], [10.293, 0.205, 21.905], [10.146, 1.054, 18.6], [10.252, 6.792, 15.683], [6.793, 6.923, 23.298], [1.541, 0.522, 23.726], [3.063, 6.282, 18.72], [5.552, 0.147, 18.378], [1.538, 2.964, 23.675], [5.121, 1.662, 19.73], [8.742, 5.411, 16.22], [5.038, 2.965, 23.679], [8.611, 5.275, 18.295], [3.29, 2.921, 21.719], [7.157, 9.641, 17.531], [6.609, 3.066, 19.644], [8.54, 5.775, 23.732], [3.044, 8.17, 13.39], [1.587, 4.192, 20.165], [1.579, 7.399, 16.062], [1.652, 1.589, 20.034], [10.291, 8.178, 21.718], [6.792, 8.177, 21.714], [4.364, 7.857, 16.06], [10.292, 6.926, 23.303], [5.042, 5.774, 23.72], [4.12, 8.987, 17.764], [10.293, 2.929, 21.717], [8.587, 3.922, 20.079], [3.293, 6.92, 23.294], [3.292, 8.173, 21.71], [10.293, 1.672, 23.299], [6.794, 0.204, 21.907], [6.793, 1.67, 23.302], [3.356, 2.672, 19.436], [8.697, 9.435, 20.116], [8.543, 0.522, 23.725], [1.542, 9.587, 22.196], [3.292, 1.67, 23.303], [9.867, 8.054, 19.626], [4.877, 4.16, 20.024], [8.541, 8.217, 23.671], [3.747, 8.062, 19.58], [5.041, 8.215, 23.668], [8.544, 2.964, 23.673], [5.041, 4.332, 22.2], [6.793, 5.451, 21.909], [8.542, 4.339, 22.203], [5.026, 9.542, 20.075], [7.205, 1.64, 18.336], [9.585, 8.187, 17.526], [1.544, 8.216, 23.669], [5.043, 9.586, 22.197], [1.598, 3.421, 17.993], [4.719, 2.929, 15.52], [1.544, 5.774, 23.726], [6.022, 4.372, 15.472], [6.787, 2.925, 21.722], [9.29, 10.378, 16.153], [1.595, 5.238, 18.626], [1.355, 3.202, 16.141], [9.486, 3.453, 17.873], [0.537, 0.298, 15.442], [1.073, 4.992, 15.753], [8.206, 8.082, 15.536], [7.379, 7.168, 13.347], [7.757, 4.309, 14.977], [3.707, 5.925, 16.158], [7.461, 1.251, 13.98], [4.228, 3.525, 17.546], [6.756, 4.558, 18.266], [7.638, 9.953, 13.852], [1.378, 0.184, 18.778], [2.752, 1.954, 15.808], [3.26, 0.835, 18.293], [1.414, 10.354, 13.954], [6.764, 7.233, 20.313], [2.231, 6.023, 15.887]]}, "structure_after_r2SCAN": {"cell_angstrom": [10.5, 10.5, 29.0], "elements": "O O Si O Si Si Si O O O O Si O O O O O O O Si O Si O Si O Si Si O O Si O Si O O O O O Si O O Si O Si Si O O Si O O O O Si Si O O O Si O Si O O O O O O O O Si O Si Si O Hf O O Hf O Hf O O Hf O Hf O O O O O Hf Hf O O Hf O O O O Hf O O Hf O O O O O O O Hf Hf O O O O Hf O Hf O Hf Hf O O Hf Hf Hf O O Hf O O Hf O Hf O O O O Hf O Hf O O O O Ga Ga O Ga O O O Ga O Ga O O O Ga O O O Be Be", "tags": "0111000110110110100101010110110110111100010001011111101100011000100111012211111112222121122112112121121111221221212222211222112122222111221121211111111111111111111", "positions_angstrom": [[1.367, 3.552, 9.299], [2.054, 3.365, 11.855], [6.912, 4.886, 9.884], [5.829, 1.76, 13.759], [2.68, 0.043, 7.504], [1.785, 3.06, 7.803], [7.221, 2.867, 6.188], [7.102, 8.645, 11.418], [8.928, 0.12, 10.836], [1.906, 1.447, 7.736], [6.273, 0.656, 11.369], [3.035, 7.091, 12.021], [5.672, 4.278, 8.891], [0.326, 1.99, 15.527], [3.597, 5.541, 12.15], [3.459, 10.0, 8.85], [3.746, 9.811, 15.202], [0.466, 3.497, 6.878], [2.461, 7.602, 8.83], [3.556, 0.469, 16.454], [6.526, 1.433, 5.787], [3.162, 9.737, 13.666], [8.234, 2.994, 7.54], [7.404, 10.105, 10.799], [9.153, 5.465, 6.81], [7.627, 7.139, 11.727], [5.126, 1.345, 12.308], [6.089, 9.77, 7.021], [8.548, 1.958, 12.576], [7.312, 8.432, 14.258], [8.081, 5.749, 9.129], [10.499, 10.266, 10.79], [3.726, 3.681, 14.011], [5.876, 3.805, 6.401], [3.996, 0.201, 12.646], [8.448, 4.484, 13.204], [6.611, 6.065, 11.025], [0.943, 2.878, 10.764], [10.291, 7.312, 8.123], [7.688, 7.738, 7.599], [4.943, 3.433, 7.712], [5.248, 0.915, 16.39], [8.811, 6.591, 7.931], [9.366, 3.856, 6.658], [3.839, 0.305, 6.356], [3.793, 8.039, 10.935], [5.399, 0.698, 6.753], [0.797, 1.216, 10.754], [10.066, 3.574, 11.214], [9.249, 7.06, 11.416], [1.448, 6.964, 11.696], [10.556, 7.635, 12.226], [8.631, 3.432, 11.97], [5.242, 8.067, 8.811], [7.52, 3.678, 10.774], [0.474, 6.044, 18.375], [3.756, 8.474, 9.382], [8.5, 3.417, 5.268], [6.584, 8.789, 8.188], [4.536, 2.766, 11.733], [10.469, 7.271, 13.81], [1.533, 9.385, 7.208], [3.312, 3.668, 7.501], [7.314, 9.8, 9.237], [5.766, 8.424, 14.618], [0.505, 9.265, 9.6], [5.182, 1.82, 7.943], [8.784, 9.041, 16.657], [8.048, 2.358, 15.365], [3.482, 3.88, 12.424], [1.046, 8.33, 8.387], [0.162, 9.247, 12.059], [9.013, 9.505, 22.001], [5.515, 0.44, 23.528], [5.985, 6.996, 16.854], [9.191, 1.688, 16.912], [1.859, 9.01, 19.588], [5.371, 5.357, 17.673], [8.647, 6.746, 19.511], [5.85, 6.821, 19.515], [0.476, 2.76, 19.384], [10.76, 5.373, 21.719], [2.008, 4.254, 22.005], [3.763, 0.117, 21.716], [3.761, 5.364, 21.71], [1.944, 10.338, 16.771], [10.763, 0.122, 21.708], [10.537, 1.021, 18.433], [10.649, 6.74, 15.64], [7.263, 6.84, 23.101], [2.011, 0.439, 23.529], [3.533, 6.209, 18.532], [5.923, 0.097, 18.199], [2.008, 2.881, 23.479], [5.536, 1.588, 19.571], [9.075, 5.397, 16.097], [5.508, 2.882, 23.483], [9.046, 5.208, 18.165], [3.76, 2.838, 21.523], [7.543, 9.57, 17.485], [7.027, 2.996, 19.464], [9.01, 5.693, 23.535], [3.244, 8.096, 13.349], [2.056, 4.139, 19.962], [2.063, 7.307, 15.858], [2.054, 1.542, 19.875], [10.761, 8.096, 21.522], [7.262, 8.094, 21.518], [4.456, 7.765, 15.894], [10.762, 6.843, 23.107], [5.512, 5.691, 23.524], [4.416, 8.962, 17.593], [10.763, 2.846, 21.521], [9.052, 3.856, 19.891], [3.763, 6.838, 23.098], [3.762, 8.09, 21.514], [10.763, 1.589, 23.103], [7.264, 0.121, 21.711], [7.263, 1.587, 23.106], [3.782, 2.609, 19.285], [9.18, 9.376, 19.917], [9.013, 0.439, 23.529], [2.012, 9.504, 22.0], [3.762, 1.587, 23.107], [10.352, 8.007, 19.431], [5.33, 4.083, 19.863], [9.011, 8.134, 23.474], [4.235, 7.962, 19.386], [5.511, 8.132, 23.472], [9.014, 2.881, 23.477], [5.511, 4.249, 22.004], [7.263, 5.369, 21.713], [9.012, 4.256, 22.006], [5.484, 9.465, 19.883], [7.574, 1.583, 18.146], [9.995, 8.145, 17.314], [2.014, 8.133, 23.473], [5.513, 9.503, 22.0], [1.949, 3.393, 17.771], [4.972, 2.893, 15.418], [2.014, 5.692, 23.53], [6.281, 4.371, 15.592], [7.257, 2.842, 21.526], [9.6, 10.322, 15.997], [2.066, 5.177, 18.414], [1.659, 3.148, 15.934], [9.874, 3.394, 17.666], [0.846, 0.23, 15.32], [1.35, 4.931, 15.508], [8.375, 8.033, 15.471], [7.526, 7.118, 13.334], [7.983, 4.327, 14.94], [4.013, 5.709, 15.968], [7.654, 1.218, 13.914], [4.58, 3.408, 17.457], [7.196, 4.518, 18.124], [7.77, 9.923, 13.829], [1.768, 0.136, 18.645], [3.069, 1.887, 15.683], [3.627, 0.786, 18.143], [1.658, 10.283, 13.809], [7.24, 7.184, 20.114], [2.576, 5.861, 15.625]]}, "run_times": ["melt and quench of 2 cells with the learned potential PET-MAD, 64 runs (163 atoms): 2,956 to 6,486 s each on 4 vCPUs (AMD EPYC).", "r²SCAN relaxation, 128 runs (163 atoms): 114 to 1,093 s each on 16 vCPUs (AMD EPYC, Intel Xeon).", "HSE06 single point, 4 runs (163 atoms): 380 to 1,127 s each on 16 vCPUs (AMD EPYC, Intel Xeon)."]}